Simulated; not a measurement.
{"formula": "La2MgAg4Sn3", "space_group": "P-4m2", "property": "relaxed structure and formation energy", "method": {"name": "r²SCAN", "program": "dft", "known_error": "On alloys and other crystals with few anions or none in our tests, it missed measured formation enthalpies by 0.05 eV per atom and volumes by 1.5% on average. Its competing phases and elements may have used any of our builds. Put on one zero, their energies agreed within 0.13 meV per atom in nine of ten, but about one magnetic run in fifty ended in another state."}, "notes": ["A learned potential took the relaxation's first steps, and DFT finished it. No distortion of lower symmetry was looked for, except any that an order of spins or orbitals brings, so the crystal may be unstable against one.", "The values with spin–orbit coupling rest on a further run, with no atom moved. All the others leave it out.", "The hull is built from a list of measured and predicted phases of these elements, in the same method. Most of those were relaxed by a learned potential and then loosely by DFT, which in a few left the potential's cell as it was.", "In our tests the cohesive energies of 22 transition metals missed by 0.4 eV per atom on average, and a compound carries its elements' errors in proportion.", "The states at the Fermi level are averaged over about 0.1 eV.", "A label such as Ag1 counts that element's sites, in the structure's order.", "The formation energy is relative to double hcp La, hcp Mg, fcc Ag and grey Sn.", "Our list of phases has no other structure of this formula, so none was compared.", "r²SCAN puts grey tin, the reference for Sn, about 0.1 eV per atom too far below white tin, the metal (against the real difference in Mehl et al., arXiv:2010.07168). So a metal's formation energy can be about 0.1 eV too high for each Sn atom, as our fit to measured intermetallics also finds, with a wide scatter. That changes its energy above the hull only where elemental Sn is a competing phase."], "structure": {"cell": {"a": 4.533, "c": 11.786}, "sites": [["La", "2g", 0, 0.5, 0.2621], ["Mg", "1a", 0, 0, 0], ["Ag", "1c", 0.5, 0.5, 0.5], ["Ag", "1d", 0, 0, 0.5], ["Ag", "2g", 0, 0.5, 0.8641], ["Sn", "1b", 0.5, 0.5, 0], ["Sn", "2g", 0, 0.5, 0.6381]], "relaxed_in": "r²SCAN", "before_relaxation": {"source": "a calculated one from the Alexandria database", "space_group": "P-4m2", "cell": {"a": 4.587, "c": 11.702}, "sites": [["La", "2g", 0, 0.5, 0.264], ["Mg", "1a", 0, 0, 0], ["Ag", "1c", 0.5, 0.5, 0.5], ["Ag", "1d", 0, 0, 0.5], ["Ag", "2g", 0, 0.5, 0.8664], ["Sn", "1b", 0.5, 0.5, 0], ["Sn", "2g", 0, 0.5, 0.6382]]}}, "values": {"formation_energy_eV_per_atom": -0.467, "energy_above_hull_meV_per_atom": 51, "cohesive_energy_eV_per_atom": 3.55, "band_gap_eV": 0.0, "states_at_fermi_level_per_eV_per_atom": 0.37, "unenhanced_sommerfeld_coefficient_mJ_per_K2_per_mol_of_atoms": 0.87, "density_g_per_cm3": 7.47, "volume_Å3_per_atom": 24.22, "magnetic_order": "none", "formation_energy_with_spin_orbit_eV_per_atom": -0.468, "band_gap_with_spin_orbit_eV": 0.0, "states_at_fermi_level_with_spin_orbit_per_eV_per_atom": 0.37, "dimensions_of_bonding": 3, "is_polar": false, "nearest_neighbours_Å": {"Ag–Sn": 2.66, "Mg–Ag": 2.78, "La–Sn": 3.41}, "neighbours": {"La": "6 Sn (4 at 3.41 and 2 at 3.83 Å), 8 Ag (4 at 3.53 and 4 at 3.61 Å) and 2 Mg at 3.83 Å [1 more Sn at 4.43 Å]", "Mg": "4 Ag at 2.78 Å, 4 Sn at 3.21 Å and 4 La at 3.83 Å [distorted cuboctahedron]", "Ag1 and Ag2": "4 Sn at 2.79 Å, 4 Ag at 3.21 Å and 4 La at 3.61 Å", "Ag3": "3 Sn (1 at 2.66 and 2 at 2.78 Å), 2 Mg at 2.78 Å and 4 La at 3.53 Å", "Sn1": "4 Ag at 2.78 Å, 4 Mg at 3.21 Å and 4 La at 3.83 Å [distorted cuboctahedron]", "Sn2": "5 Ag (1 at 2.66 and 4 at 2.79 Å) and 4 La at 3.41 Å"}, "lowest_mixture_of_other_formulas": [{"formula": "La3Ag4Sn4", "space_group": "Immm", "share_of_atoms": 0.733, "formation_energy_eV_per_atom": -0.645, "structure_is_from": "the Materials Project"}, {"formula": "MgAgSn", "space_group": "F-43m", "share_of_atoms": 0.1, "formation_energy_eV_per_atom": -0.153, "structure_is_by_analogy": true}, {"formula": "MgAg", "space_group": "Pm-3m", "share_of_atoms": 0.093, "formation_energy_eV_per_atom": -0.211, "structure_is_from": "the Materials Project"}, {"formula": "Mg3Ag8", "space_group": "C2/m", "share_of_atoms": 0.073, "formation_energy_eV_per_atom": -0.133, "structure_is_from": "Alexandria"}], "energy_above_that_mixture_meV_per_atom": 51}, "notes_on_the_results": {"notes": ["No lower state came from starting with parallel or opposed spins."]}, "run_times": {"relaxation_and_ground_state": ["The learned potential PET-MAD, first guess at the structure, which DFT may not use (10 atoms): 14 s on 4 vCPUs (AMD EPYC).", "r²SCAN single point, 9 runs: from 12 s (10 atoms, 128 k-points, light settings) to 57 s (20 atoms, 64 k-points, spin-polarised, light settings) on 4 vCPUs (AMD EPYC), summing to 4.5 min.", "r²SCAN single point, 2 runs (20 atoms, 64 k-points, spin-polarised, light settings): 20 to 27 s each on 16 vCPUs (AMD EPYC).", "r²SCAN relaxation (10 atoms, 196 k-points, 4 steps): 13 s on 16 vCPUs (AMD EPYC).", "r²SCAN single point with band energies (10 atoms, 196 k-points, bands at 93 k-points): 12 s on 16 vCPUs (AMD EPYC).", "r²SCAN single point with density of states (10 atoms, 147 k-points, 1,176-point k-mesh for the density of states): 15 s on 16 vCPUs (AMD EPYC).", "r²SCAN+SOC single point with density of states (10 atoms, 147 k-points, 1,176-point k-mesh for the density of states): 51 s on 16 vCPUs (AMD EPYC).", "Together these used 56 vCPU-minutes."]}}